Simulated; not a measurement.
{"formula": "BaGe4O9", "space_group": "P321", "property": "shifts of the vibrations at Γ with pressure", "method": {"name": "harmonic modes at Γ, from force constants by perturbation theory in r²SCAN, in cells with 2% less and more volume, with the shape and atoms relaxed", "program": "The DFT code, with our own scripts for the modes and their slopes", "known_error": "In our tests on 14 insulators without moments, half of 62 measured slopes, all under 10 cm⁻¹ per GPa, were met within 0.4, and nine in ten within 1.1."}, "notes": ["A Grüneisen parameter is −d ln ν/d ln V, and a slope is that times the frequency over the bulk modulus, both at zero pressure and 0 K.", "In our tests, two codes' Grüneisen parameters differed by up to 0.15 for lines above 170 cm⁻¹, and mostly by up to 0.4 for those from 90 to 150, and none under 90 was compared. For a line near 90 cm⁻¹ that pressure softens fast, they were −5.9 and −4.4.", "Polar modes are taken at their transverse frequencies.", "The remaining notes are on the crystal's structure and ground state.", "The gap in r²SCAN is typically 20 to 30% too narrow, by our tests."], "structure": {"cell": {"a": 11.649, "c": 4.755}, "sites": [["Ba", "3e", 0.332, 0, 0], ["Ge", "1a", 0, 0, 0], ["Ge", "2d", "1/3", "2/3", 0.1011], ["Ge", "3f", 0.821, 0, 0.5], ["Ge", "6g", 0.1498, 0.6625, 0.5916], ["O", "3f", 0.5179, 0, 0.5], ["O", "6g", 0.0636, 0.1518, 0.2352], ["O", "6g", 0.1115, 0.7868, 0.6916], ["O", "6g", 0.182, 0.5885, 0.8752], ["O", "6g", 0.2502, 0.5137, 0.3256]], "relaxed_in": "r²SCAN", "starting_structure": "a calculated one from the Materials Project"}, "values": {"highest_mode_slope_cm-1_per_GPa": 3.9, "highest_mode_gruneisen_parameter": 0.43, "least_gruneisen_parameter_of_modes_from_50_cm-1": -1.1, "modes": [{"frequency_cm-1": 52, "symmetry": "E", "allowed_in": "Raman and infrared", "gruneisen_parameter": 3.3, "slope_cm-1_per_GPa": 1.7, "kinetic_energy_and_motion": "Ba 98%"}, {"frequency_cm-1": 54, "symmetry": "A2", "allowed_in": "infrared", "gruneisen_parameter": 2.2, "slope_cm-1_per_GPa": 1.2, "kinetic_energy_and_motion": "Ba 66%, Ge 21%"}, {"frequency_cm-1": 73, "symmetry": "A2", "allowed_in": "infrared", "gruneisen_parameter": -0.7, "slope_cm-1_per_GPa": -0.5, "kinetic_energy_and_motion": "O 44%, Ge 40%, Ba 16%"}, {"frequency_cm-1": 77, "symmetry": "E", "allowed_in": "Raman and infrared", "gruneisen_parameter": -0.1, "slope_cm-1_per_GPa": -0.1, "kinetic_energy_and_motion": "Ge 45%, Ba 37%, O 18%"}, {"frequency_cm-1": 84, "symmetry": "A1", "allowed_in": "Raman", "gruneisen_parameter": -0.3, "slope_cm-1_per_GPa": -0.2, "kinetic_energy_and_motion": "O 49%, Ge 48%"}, {"frequency_cm-1": 89, "symmetry": "A1", "allowed_in": "Raman", "gruneisen_parameter": 1.2, "slope_cm-1_per_GPa": 1.1, "kinetic_energy_and_motion": "Ba 48%, Ge 35%, O 16%"}, {"frequency_cm-1": 89, "symmetry": "E", "allowed_in": "Raman and infrared", "gruneisen_parameter": 0.5, "slope_cm-1_per_GPa": 0.5, "kinetic_energy_and_motion": "Ge 49%, Ba 32%, O 19%"}, {"frequency_cm-1": 94, "symmetry": "A2", "allowed_in": "infrared", "gruneisen_parameter": 1.3, "slope_cm-1_per_GPa": 1.2, "kinetic_energy_and_motion": "Ba 69%, Ge 21%"}, {"frequency_cm-1": 107, "symmetry": "E", "allowed_in": "Raman and infrared", "gruneisen_parameter": 2.7, "slope_cm-1_per_GPa": 2.9, "kinetic_energy_and_motion": "Ba 60%, Ge 25%"}, {"frequency_cm-1": 118, "symmetry": "E", "allowed_in": "Raman and infrared", "gruneisen_parameter": 1.7, "slope_cm-1_per_GPa": 2.0, "kinetic_energy_and_motion": "Ge 35%, Ba 33%, O 32%"}, {"frequency_cm-1": 121, "symmetry": "A2", "allowed_in": "infrared", "gruneisen_parameter": 1.7, "slope_cm-1_per_GPa": 2.0, "kinetic_energy_and_motion": "O 62%, Ge 38%"}, {"frequency_cm-1": 128, "symmetry": "A1", "allowed_in": "Raman", "gruneisen_parameter": 2.6, "slope_cm-1_per_GPa": 3.4, "kinetic_energy_and_motion": "Ba 46%, O 29%, Ge 25%"}, {"frequency_cm-1": 134, "symmetry": "A2", "allowed_in": "infrared", "gruneisen_parameter": 1.4, "slope_cm-1_per_GPa": 1.9, "kinetic_energy_and_motion": "Ge 42%, O 37%, Ba 21%"}, {"frequency_cm-1": 143, "symmetry": "E", "allowed_in": "Raman and infrared", "gruneisen_parameter": 0.6, "slope_cm-1_per_GPa": 0.9, "kinetic_energy_and_motion": "Ge 54%, O 45%"}, {"frequency_cm-1": 153, "symmetry": "E", "allowed_in": "Raman and infrared", "gruneisen_parameter": 0.3, "slope_cm-1_per_GPa": 0.5, "kinetic_energy_and_motion": "Ge 51%, O 48%"}, {"frequency_cm-1": 160, "symmetry": "E", "allowed_in": "Raman and infrared", "gruneisen_parameter": 0.6, "slope_cm-1_per_GPa": 0.9, "kinetic_energy_and_motion": "O 47%, Ge 47%"}, {"frequency_cm-1": 167, "symmetry": "A1", "allowed_in": "Raman", "gruneisen_parameter": -1.1, "slope_cm-1_per_GPa": -1.9, "kinetic_energy_and_motion": "O 59%, Ge 40%"}, {"frequency_cm-1": 172, "symmetry": "E", "allowed_in": "Raman and infrared", "gruneisen_parameter": 0.37, "slope_cm-1_per_GPa": 0.6, "kinetic_energy_and_motion": "Ge 51%, O 48%"}, {"frequency_cm-1": 173, "symmetry": "A2", "allowed_in": "infrared", "gruneisen_parameter": -0.57, "slope_cm-1_per_GPa": -1.0, "kinetic_energy_and_motion": "Ge 74%, O 26%"}, {"frequency_cm-1": 181, "symmetry": "E", "allowed_in": "Raman and infrared", "gruneisen_parameter": 0.31, "slope_cm-1_per_GPa": 0.6, "kinetic_energy_and_motion": "O 72%, Ge 27%"}, {"frequency_cm-1": 191, "symmetry": "E", "allowed_in": "Raman and infrared", "gruneisen_parameter": 0.55, "slope_cm-1_per_GPa": 1.1, "kinetic_energy_and_motion": "Ge 52%, O 48%"}, {"frequency_cm-1": 198, "symmetry": "E", "allowed_in": "Raman and infrared", "gruneisen_parameter": 0.31, "slope_cm-1_per_GPa": 0.6, "kinetic_energy_and_motion": "O 50%, Ge 49%"}, {"frequency_cm-1": 199, "symmetry": "A2", "allowed_in": "infrared", "gruneisen_parameter": -0.21, "slope_cm-1_per_GPa": -0.4, "kinetic_energy_and_motion": "O 75%, Ge 23%"}, {"frequency_cm-1": 203, "symmetry": "A1", "allowed_in": "Raman", "gruneisen_parameter": 0.11, "slope_cm-1_per_GPa": 0.2, "kinetic_energy_and_motion": "Ge 56%, O 42%"}, {"frequency_cm-1": 209, "symmetry": "A2", "allowed_in": "infrared", "gruneisen_parameter": 0.09, "slope_cm-1_per_GPa": 0.2, "kinetic_energy_and_motion": "O 54%, Ge 46%"}, {"frequency_cm-1": 217, "symmetry": "E", "allowed_in": "Raman and infrared", "gruneisen_parameter": -0.03, "slope_cm-1_per_GPa": -0.1, "kinetic_energy_and_motion": "O 70%, Ge 29%"}, {"frequency_cm-1": 220, "symmetry": "E", "allowed_in": "Raman and infrared", "gruneisen_parameter": 0.36, "slope_cm-1_per_GPa": 0.8, "kinetic_energy_and_motion": "Ge 51%, O 48%"}, {"frequency_cm-1": 245, "symmetry": "E", "allowed_in": "Raman and infrared", "gruneisen_parameter": 0.2, "slope_cm-1_per_GPa": 0.5, "kinetic_energy_and_motion": "O 61%, Ge 39%"}, {"frequency_cm-1": 250, "symmetry": "A2", "allowed_in": "infrared", "gruneisen_parameter": 0.35, "slope_cm-1_per_GPa": 0.9, "kinetic_energy_and_motion": "O 66%, Ge 34%"}, {"frequency_cm-1": 258, "symmetry": "E", "allowed_in": "Raman and infrared", "gruneisen_parameter": 0.51, "slope_cm-1_per_GPa": 1.3, "kinetic_energy_and_motion": "Ge 50%, O 49%"}, {"frequency_cm-1": 259, "symmetry": "A1", "allowed_in": "Raman", "gruneisen_parameter": 0.41, "slope_cm-1_per_GPa": 1.1, "kinetic_energy_and_motion": "O 70%, Ge 30%"}, {"frequency_cm-1": 285, "symmetry": "A2", "allowed_in": "infrared", "gruneisen_parameter": 0.62, "slope_cm-1_per_GPa": 1.8, "kinetic_energy_and_motion": "O 69%, Ge 31%"}, {"frequency_cm-1": 288, "symmetry": "A1", "allowed_in": "Raman", "gruneisen_parameter": 0.23, "slope_cm-1_per_GPa": 0.7, "kinetic_energy_and_motion": "O 60%, Ge 40%"}, {"frequency_cm-1": 297, "symmetry": "E", "allowed_in": "Raman and infrared", "gruneisen_parameter": 0.23, "slope_cm-1_per_GPa": 0.7, "kinetic_energy_and_motion": "O 53%, Ge 47%"}, {"frequency_cm-1": 306, "symmetry": "E", "allowed_in": "Raman and infrared", "gruneisen_parameter": 0.24, "slope_cm-1_per_GPa": 0.7, "kinetic_energy_and_motion": "O 66%, Ge 34%"}, {"frequency_cm-1": 318, "symmetry": "E", "allowed_in": "Raman and infrared", "gruneisen_parameter": 0.29, "slope_cm-1_per_GPa": 0.9, "kinetic_energy_and_motion": "O 53%, Ge 47%"}, {"frequency_cm-1": 337, "symmetry": "A2", "allowed_in": "infrared", "gruneisen_parameter": 0.59, "slope_cm-1_per_GPa": 2.0, "kinetic_energy_and_motion": "Ge 75%, O 24%"}, {"frequency_cm-1": 344, "symmetry": "E", "allowed_in": "Raman and infrared", "gruneisen_parameter": 0.34, "slope_cm-1_per_GPa": 1.2, "kinetic_energy_and_motion": "O 68%, Ge 32%"}, {"frequency_cm-1": 344, "symmetry": "A1", "allowed_in": "Raman", "gruneisen_parameter": 0.49, "slope_cm-1_per_GPa": 1.7, "kinetic_energy_and_motion": "Ge 74%, O 26%"}, {"frequency_cm-1": 349, "symmetry": "E", "allowed_in": "Raman and infrared", "gruneisen_parameter": 0.31, "slope_cm-1_per_GPa": 1.1, "kinetic_energy_and_motion": "O 50%, Ge 50%"}, {"frequency_cm-1": 350, "symmetry": "A2", "allowed_in": "infrared", "gruneisen_parameter": 0.41, "slope_cm-1_per_GPa": 1.4, "kinetic_energy_and_motion": "Ge 65%, O 35%"}, {"frequency_cm-1": 352, "symmetry": "E", "allowed_in": "Raman and infrared", "gruneisen_parameter": 0.34, "slope_cm-1_per_GPa": 1.2, "kinetic_energy_and_motion": "O 68%, Ge 32%"}, {"frequency_cm-1": 375, "symmetry": "A2", "allowed_in": "infrared", "gruneisen_parameter": 0.32, "slope_cm-1_per_GPa": 1.2, "kinetic_energy_and_motion": "O 86%"}, {"frequency_cm-1": 378, "symmetry": "E", "allowed_in": "Raman and infrared", "gruneisen_parameter": 0.18, "slope_cm-1_per_GPa": 0.7, "kinetic_energy_and_motion": "O 79%, Ge 20%"}, {"frequency_cm-1": 389, "symmetry": "A1", "allowed_in": "Raman", "gruneisen_parameter": 0.55, "slope_cm-1_per_GPa": 2.2, "kinetic_energy_and_motion": "O 82%, Ge 18%"}, {"frequency_cm-1": 418, "symmetry": "A1", "allowed_in": "Raman", "gruneisen_parameter": 0.46, "slope_cm-1_per_GPa": 1.9, "kinetic_energy_and_motion": "O 65%, Ge 35%"}, {"frequency_cm-1": 445, "symmetry": "E", "allowed_in": "Raman and infrared", "gruneisen_parameter": 0.79, "slope_cm-1_per_GPa": 3.5, "kinetic_energy_and_motion": "O 98%; stretches Ge–O"}, {"frequency_cm-1": 476, "symmetry": "E", "allowed_in": "Raman and infrared", "gruneisen_parameter": 0.98, "slope_cm-1_per_GPa": 4.7, "kinetic_energy_and_motion": "O 96%"}, {"frequency_cm-1": 480, "symmetry": "E", "allowed_in": "Raman and infrared", "gruneisen_parameter": 0.96, "slope_cm-1_per_GPa": 4.7, "kinetic_energy_and_motion": "O 93%"}, {"frequency_cm-1": 497, "symmetry": "E", "allowed_in": "Raman and infrared", "gruneisen_parameter": 1.07, "slope_cm-1_per_GPa": 5.4, "kinetic_energy_and_motion": "O 80%, Ge 20%; stretches Ge–O"}, {"frequency_cm-1": 512, "symmetry": "E", "allowed_in": "Raman and infrared", "gruneisen_parameter": 0.93, "slope_cm-1_per_GPa": 4.8, "kinetic_energy_and_motion": "O 84%, Ge 16%; stretches Ge–O"}, {"frequency_cm-1": 517, "symmetry": "A1", "allowed_in": "Raman", "gruneisen_parameter": 1.04, "slope_cm-1_per_GPa": 5.4, "kinetic_energy_and_motion": "O 81%, Ge 19%"}, {"frequency_cm-1": 526, "symmetry": "E", "allowed_in": "Raman and infrared", "gruneisen_parameter": 0.84, "slope_cm-1_per_GPa": 4.5, "kinetic_energy_and_motion": "O 79%, Ge 21%; stretches Ge–O"}, {"frequency_cm-1": 527, "symmetry": "A2", "allowed_in": "infrared", "gruneisen_parameter": 0.97, "slope_cm-1_per_GPa": 5.2, "kinetic_energy_and_motion": "O 84%, Ge 16%; stretches Ge–O"}, {"frequency_cm-1": 532, "symmetry": "A2", "allowed_in": "infrared", "gruneisen_parameter": 0.83, "slope_cm-1_per_GPa": 4.5, "kinetic_energy_and_motion": "O 82%, Ge 18%"}, {"frequency_cm-1": 539, "symmetry": "A1", "allowed_in": "Raman", "gruneisen_parameter": 0.81, "slope_cm-1_per_GPa": 4.4, "kinetic_energy_and_motion": "O 84%, Ge 16%"}, {"frequency_cm-1": 543, "symmetry": "A2", "allowed_in": "infrared", "gruneisen_parameter": 0.94, "slope_cm-1_per_GPa": 5.2, "kinetic_energy_and_motion": "O 82%, Ge 18%; stretches Ge–O"}, {"frequency_cm-1": 545, "symmetry": "E", "allowed_in": "Raman and infrared", "gruneisen_parameter": 0.85, "slope_cm-1_per_GPa": 4.7, "kinetic_energy_and_motion": "O 83%, Ge 17%; stretches Ge–O"}, {"frequency_cm-1": 545, "symmetry": "A1", "allowed_in": "Raman", "gruneisen_parameter": 0.99, "slope_cm-1_per_GPa": 5.5, "kinetic_energy_and_motion": "O 97%"}, {"frequency_cm-1": 553, "symmetry": "A1", "allowed_in": "Raman", "gruneisen_parameter": 1.08, "slope_cm-1_per_GPa": 6.1, "kinetic_energy_and_motion": "O 97%"}, {"frequency_cm-1": 559, "symmetry": "E", "allowed_in": "Raman and infrared", "gruneisen_parameter": 0.77, "slope_cm-1_per_GPa": 4.3, "kinetic_energy_and_motion": "O 68%, Ge 32%; stretches Ge–O"}, {"frequency_cm-1": 560, "symmetry": "A2", "allowed_in": "infrared", "gruneisen_parameter": 0.91, "slope_cm-1_per_GPa": 5.2, "kinetic_energy_and_motion": "O 83%, Ge 17%"}, {"frequency_cm-1": 571, "symmetry": "A1", "allowed_in": "Raman", "gruneisen_parameter": 0.84, "slope_cm-1_per_GPa": 4.8, "kinetic_energy_and_motion": "O 77%, Ge 23%; stretches Ge–O"}, {"frequency_cm-1": 616, "symmetry": "E", "allowed_in": "Raman and infrared", "gruneisen_parameter": 0.74, "slope_cm-1_per_GPa": 4.6, "kinetic_energy_and_motion": "O 78%, Ge 22%; stretches Ge–O"}, {"frequency_cm-1": 705, "symmetry": "E", "allowed_in": "Raman and infrared", "gruneisen_parameter": 0.71, "slope_cm-1_per_GPa": 5.1, "kinetic_energy_and_motion": "O 87%; stretches Ge–O"}, {"frequency_cm-1": 723, "symmetry": "A2", "allowed_in": "infrared", "gruneisen_parameter": 0.66, "slope_cm-1_per_GPa": 4.8, "kinetic_energy_and_motion": "O 81%, Ge 19%; stretches Ge–O"}, {"frequency_cm-1": 730, "symmetry": "E", "allowed_in": "Raman and infrared", "gruneisen_parameter": 0.65, "slope_cm-1_per_GPa": 4.8, "kinetic_energy_and_motion": "O 89%; stretches Ge–O"}, {"frequency_cm-1": 740, "symmetry": "A2", "allowed_in": "infrared", "gruneisen_parameter": 0.71, "slope_cm-1_per_GPa": 5.3, "kinetic_energy_and_motion": "O 87%; stretches Ge–O"}, {"frequency_cm-1": 767, "symmetry": "A1", "allowed_in": "Raman", "gruneisen_parameter": 0.62, "slope_cm-1_per_GPa": 4.8, "kinetic_energy_and_motion": "O 85%, Ge 15%; stretches Ge–O"}, {"frequency_cm-1": 769, "symmetry": "E", "allowed_in": "Raman and infrared", "gruneisen_parameter": 0.76, "slope_cm-1_per_GPa": 5.9, "kinetic_energy_and_motion": "O 90%; stretches Ge–O"}, {"frequency_cm-1": 783, "symmetry": "E", "allowed_in": "Raman and infrared", "gruneisen_parameter": 0.73, "slope_cm-1_per_GPa": 5.8, "kinetic_energy_and_motion": "O 86%; stretches Ge–O"}, {"frequency_cm-1": 800, "symmetry": "A2", "allowed_in": "infrared", "gruneisen_parameter": 0.63, "slope_cm-1_per_GPa": 5.1, "kinetic_energy_and_motion": "O 90%; stretches Ge–O"}, {"frequency_cm-1": 804, "symmetry": "E", "allowed_in": "Raman and infrared", "gruneisen_parameter": 0.68, "slope_cm-1_per_GPa": 5.5, "kinetic_energy_and_motion": "O 92%; stretches Ge–O"}, {"frequency_cm-1": 807, "symmetry": "A1", "allowed_in": "Raman", "gruneisen_parameter": 0.57, "slope_cm-1_per_GPa": 4.7, "kinetic_energy_and_motion": "O 94%; stretches Ge–O"}, {"frequency_cm-1": 808, "symmetry": "E", "allowed_in": "Raman and infrared", "gruneisen_parameter": 0.8, "slope_cm-1_per_GPa": 6.5, "kinetic_energy_and_motion": "O 88%; stretches Ge–O"}, {"frequency_cm-1": 830, "symmetry": "E", "allowed_in": "Raman and infrared", "gruneisen_parameter": 0.79, "slope_cm-1_per_GPa": 6.6, "kinetic_energy_and_motion": "O 89%; stretches Ge–O"}, {"frequency_cm-1": 844, "symmetry": "E", "allowed_in": "Raman and infrared", "gruneisen_parameter": 0.58, "slope_cm-1_per_GPa": 5.0, "kinetic_energy_and_motion": "O 94%; stretches Ge–O"}, {"frequency_cm-1": 854, "symmetry": "A1", "allowed_in": "Raman", "gruneisen_parameter": 0.55, "slope_cm-1_per_GPa": 4.8, "kinetic_energy_and_motion": "O 90%; stretches Ge–O"}, {"frequency_cm-1": 855, "symmetry": "A2", "allowed_in": "infrared", "gruneisen_parameter": 0.63, "slope_cm-1_per_GPa": 5.5, "kinetic_energy_and_motion": "O 92%; stretches Ge–O"}, {"frequency_cm-1": 865, "symmetry": "A1", "allowed_in": "Raman", "gruneisen_parameter": 0.68, "slope_cm-1_per_GPa": 5.9, "kinetic_energy_and_motion": "O 95%; stretches Ge–O"}, {"frequency_cm-1": 891, "symmetry": "E", "allowed_in": "Raman and infrared", "gruneisen_parameter": 0.48, "slope_cm-1_per_GPa": 4.3, "kinetic_energy_and_motion": "O 94%; stretches Ge–O"}, {"frequency_cm-1": 901, "symmetry": "A2", "allowed_in": "infrared", "gruneisen_parameter": 0.43, "slope_cm-1_per_GPa": 3.9, "kinetic_energy_and_motion": "O 94%; stretches Ge–O"}], "bulk_modulus_GPa": 99, "percent_change_of_axes_for_1_percent_of_volume": {"a": 0.36, "c": 0.28}}, "ground_state": {"method": "r²SCAN", "program": "dft", "energy_above_hull_meV_per_atom": 0, "magnetic_order": "none"}, "notes_on_the_results": {"notes": ["A separate calculation of its harmonic spectrum, by frozen waves, found no imaginary mode at its own wavevectors."]}, "run_times": {"this_property": ["r²SCAN relaxation in a fixed cell, 5 runs (42 atoms, 96 k-points): from 38 s (3 steps) to 78 s (5 steps) on 16 vCPUs (AMD EPYC), summing to 4.4 min.", "r²SCAN DFPT Γ-point phonons with their ground state, 3 runs (42 atoms, 20 k-points): 1.9 to 2.4 min each on 16 vCPUs (AMD EPYC), summing to 6.4 min.", "Together these used 2.9 vCPU-hours."]}}